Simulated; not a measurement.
{"formula": "NaBr", "space_group": "Fm-3m", "property": "the electronic and static permittivities, Born charges and optical vibrations at Γ", "method": {"name": "the dielectric response, starting from the crystal as relaxed in r²SCANh", "program": "our DFT code", "run_in": "r²SCANh", "as_run": ["Our DFT code calculated the response to a field and the vibrations at Γ by perturbation theory in r²SCANh, for the relaxed crystal."], "by_quantity": ["birefringence: r²SCANh, of the electrons alone, at long wavelengths; in size", "refractive index: r²SCANh, of the electrons alone, at long wavelengths"], "in_general": "Perturbation theory gives the electronic permittivity and, except in most magnets, the Born charges. Where it can't take the ground state's functional, another stands in. Harmonic vibrations give the ions' part. Against measurements, r²SCAN's electronic permittivity was typically 5% off (HSE06's 2%), at worst 31% high or 66% low, and the top frequency 3%. Across 120 crystals, r²SCAN's static permittivity was typically 4% off below 20, and 21% above. Our DFT code gives the electrons' response and force constants. A repeat uses VASP. Our own scripts take slopes where runs give only forces or Berry phases, impose symmetry and sum rules, find the modes, and apply Gonze and Lee's formulas."}, "notes": ["Our DFT code calculated the response to a field and the vibrations at Γ by perturbation theory in r²SCANh, for the relaxed crystal."], "structure": {"cell": {"a": 5.95}, "sites": [["Na", "4a", 0, 0, 0], ["Br", "4b", 0.5, 0.5, 0.5]], "relaxed_in": "r²SCANh", "starting_structure": "a measured one from the Crystallography Open Database"}, "values": {"electronic_permittivity": 2.68, "static_permittivity": 6.1, "refractive_index": 1.637, "birefringence": 0, "lowest_optical_vibration_at_Γ_in_cm⁻¹": 138, "highest_vibration_at_Γ_without_the_longitudinal_shift_in_cm⁻¹": 138, "highest_vibration_at_Γ_with_the_longitudinal_shift_in_cm⁻¹": 208}, "notes_on_the_results": {"notes": ["Electronic permittivity ε∞, with the ions held: 2.68. Well below the gap and above the vibrations, the mean gives a refractive index of 1.637.", "Born charges in e, as means over directions: Na +1.11, Br −1.11.", "Static permittivity, with the ions free and the cell held: 6.08. The ions' part comes from the vibration at 138 cm⁻¹, whose kinetic energy is 78% Na and 22% Br.", "Optical vibrations at Γ, without the longitudinal shift, in cm⁻¹: 138* (×3). Those marked * are infrared-active. With the field that a long polar wave brings, the highest frequency in any direction is 208 cm⁻¹."]}, "run_times": {"this_calculation": ["Our DFT code, r²SCANh DFPT Γ-point phonons with their ground state (2 atoms, 6×6×6 k-mesh): 15 s on 16 vCPUs (Intel Xeon).", "Our DFT code, r²SCANh single point (2 atoms, 4×4×4 k-mesh): 4 s on 16 vCPUs (Intel Xeon).", "Our DFT code, r²SCANh DFPT permittivity and Born charges with their ground state, 2 runs (2 atoms): 4 s (4×4×4 k-mesh) and 19 s (6×6×6 k-mesh) on 16 vCPUs (Intel Xeon).", "Together these used 11 vCPU-minutes."]}}